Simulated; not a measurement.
{"property": "hyperfine couplings of a paramagnetic defect, as ESR and ENDOR would see them", "host": "4H-SiC", "formula": "SiC", "defect": "Si on a site of C next to an interstitial F", "symbol": "Si_C–F_i", "charge": 0, "spin_S": "1/2", "lies_on": "the hexagonal site of C", "method": "Every coupling is calculated by DFT, and not measured, in the plane-wave PAW program VASP 6.6.1 (a patched build), with the tensors as in Szász, Hornos, Marsman and Gali (Phys. Rev. B 88, 075202). Each is under its method's name: the screened hybrid HSE06; DD-PBE0, an unscreened hybrid with a share of 1/ε∞ = 0.151 of exact exchange (with ε∞ from r²SCAN in our DFT code); the meta-GGA r²SCAN; or the GGA PBEsol. With less exact exchange a trapped carrier tends to spread further. The cell has 160 sites, on r²SCAN's lattice from our DFT code, with the Γ point alone, a cutoff of 400 eV and the PAW files C, F and Si_GW. The starting structure and the spin came from an earlier search over sites, shapes and spins, in r²SCAN and HSE06 in our DFT code. HSE06 relaxed it at that spin, aiming at forces under 0.05 eV/Å. Each method was then made self-consistent at that one structure and spin, from HSE06's orbitals. To show the one k-point's error, which is probably smaller in the hybrids, PBEsol was also run on a 2×2×2 Monkhorst–Pack mesh. The contact term includes VASP's perturbative term for the core's polarisation at C and F, which VASP finds with a GGA's potential in every method. It leaves out the frozen core's polarisation at Si. The calculation is scalar-relativistic, with no spin–orbit coupling, and so has no g shift and no orbital term. It has no vibrations either. Nuclear spins, moments and abundances are from EasySpin's table, after Stone (IAEA INDC(NDS)-0658 and 0650).", "lab_check": "For nuclei other than transition-metal guests' own, the method passed its check against 73 measured couplings of 45 centres: HSE06's median error in a coupling's size was 7%, with 65 within 30%. DD-PBE0's was 7%, r²SCAN's 10% and PBEsol's 19%. HSE06's median error in 16 measured quadrupole couplings' sizes was 8%, and 58 of 71 centres had the point group of their source's model. Signs weren't checked, and many of the measured values were read from abstracts or from others' tables. Another 8 measured centres have no finished calculation.", "known_error": "In tests in HSE06 on a few centres, the largest coupling of the atom with the most spin changed by up to 7% in a cell twice as large (5 centres, in SiC, AlN, Si₃N₄ and HfO₂), by up to 3% with a higher cutoff and finer grids (9 centres), and by under 1% when relaxed further (10). In the first two of those tests, weaker couplings changed by up to 11% and 6%. All of those were at the Γ point. For five more centres in smaller cells of InGaZnO₄, In₂O₃ and ZnO, three of them at a mean-value point, the higher cutoff and finer grids changed none by over 4%. In narrower gaps the spin reaches further, and the errors are larger: for Se⁺ in Si, in PBEsol, 512 sites on a mesh changed the nearest Si's coupling by about 20%, and a weaker one by over a factor of two. Each PAW file was tested on a few small radicals or free ions, against all-electron X2C in PySCF in the same functional, with the coupling's operator by our own code. Each isotope below has VASP's error in a for the worst test with s-like spin, and for the worst with pure p or d spin, whose a comes from polarisation alone, where there was such a test. Those errors are percentages of the all-electron HSE06 value, and a positive one lies on the side away from zero. With p or d spin, much of r²SCAN's and PBEsol's difference from HSE06 in a is this error in the core's treatment, so b and the atoms' spins compare the functionals more fairly. The field gradients weren't tested in that way. Quadrupole couplings of B, Zn, Ga, Ge and In may be somewhat off. Searching 61 defects again, with three times the random moves, found a lower state at 7 of their 183 stable charges (4%).", "definitions": "Couplings are for H = S·A·I, with the state's whole spin S, and include the sign of the isotope's magnetic moment. The isotropic part a is the contact term. The axial part b is half of the dipolar principal value of largest size, so an axial tensor has a + 2b along its axis and a − b across it. At g = 2, 28.0 MHz splits a line by 1 mT. Vzz is the electric field gradient's principal value of largest size, and η is |Vxx − Vyy|/|Vzz|. In the methods other than HSE06, b and Vzz are from the principal values whose axes lie nearest to HSE06's. An atom's spin is the net spin, in electrons, of all the space that is nearer to it than to any other atom, so a vacancy's is shared among its neighbours. The parts by angular momentum are those within its PAW sphere, which misses much of a diffuse orbital and can take in some of a neighbour's. Places are in Å from the defect's middle. They and the axes are in the Cartesian frame of the primitive cell below. A small v is a vacancy.", "notes": ["In the search this charge was never the lowest, at any Fermi level in the gap, so it would be seen only out of equilibrium, as after light or irradiation."], "structure_in_HSE06": {"in_words": "One F lies between the sites, with 4 Si at 1.90 to 2.07 Å and 5 C at 2.28 to 2.42 Å. One Si lies on a 4-fold site of C, with 1 F at 1.90 Å and 4 Si at 2.18 to 2.24 Å. Those two atoms are 1.90 Å apart.", "atoms_as_element_x_y_z_spin": ["F 0.00 0.79 -0.53 0.07", "Si 0.00 -0.79 0.53 0.23", "Si -1.54 1.78 -1.34 0.00", "Si 1.54 1.79 -1.34 0.00", "Si 0.00 -0.94 -1.68 0.08", "Si 1.80 0.17 1.30 0.02", "Si -1.80 0.17 1.30 0.02", "Si -0.01 -2.90 1.26 0.22", "C -1.64 1.91 0.59 0.02", "C 1.64 1.91 0.59 0.02", "C -1.61 0.00 -2.09 0.01", "C 1.61 0.01 -2.09 0.01", "C 0.00 2.72 -1.99 0.01", "Si 0.00 2.71 1.18 0.00"]}, "spin_on_all_atoms_by_element": {"HSE06": {"C": 0.29, "F": 0.07, "Si": 0.64}, "DD-PBE0": {"C": 0.3, "F": 0.07, "Si": 0.62}, "r²SCAN": {"C": 0.32, "F": 0.07, "Si": 0.61}, "PBEsol": {"C": 0.34, "F": 0.07, "Si": 0.59}, "PBEsol on the mesh": {"C": 0.31, "F": 0.07, "Si": 0.62}}, "isotopes": {"¹⁹F": {"I": "1/2", "γ/2π_MHz/T": 40.078, "natural_abundance_percent": 100.0, "tests_on_radicals": {"with s-like spin": {"all_electron_a_in_HSE06_MHz": 999, "VASP's_error_percent": {"HSE06": -1, "r²SCAN": 7, "PBEsol": 0}}, "with pure p spin": {"all_electron_a_in_HSE06_MHz": 153, "VASP's_error_percent": {"HSE06": 32, "r²SCAN": 205, "PBEsol": 59}}, "VASP's_error_in_b_in_HSE06_percent": 1}}, "²⁹Si": {"I": "1/2", "γ/2π_MHz/T": -8.465, "natural_abundance_percent": 4.6832, "tests_on_radicals": {"with s-like spin": {"all_electron_a_in_HSE06_MHz": -416, "VASP's_error_percent": {"HSE06": 1, "r²SCAN": -5, "PBEsol": 2}}, "with pure p spin": {"all_electron_a_in_HSE06_MHz": -145, "VASP's_error_percent": {"HSE06": 3, "r²SCAN": -15, "PBEsol": 8}}, "VASP's_error_in_b_in_HSE06_percent": -1}}, "¹³C": {"I": "1/2", "γ/2π_MHz/T": 10.708, "natural_abundance_percent": 1.07, "tests_on_radicals": {"with s-like spin": {"all_electron_a_in_HSE06_MHz": 288, "VASP's_error_percent": {"HSE06": 1, "r²SCAN": 9, "PBEsol": 5}}, "with pure p spin": {"all_electron_a_in_HSE06_MHz": 83.2, "VASP's_error_percent": {"HSE06": 5, "r²SCAN": 40, "PBEsol": 19}}, "VASP's_error_in_b_in_HSE06_percent": 3}}}, "about_the_shells": "No symmetry was imposed on the runs. The approximate point group has those of the crystal's operations that keep the nearby atoms within 0.07 Å (0.2 Å in a flexible network, if its bonds match), and the main spins and their couplings within 15%, in HSE06 or on a mesh if one was run. Spins and tensors are averaged over it, since the supercell and its k-point often have less symmetry than the defect. Where they split like nuclei by more than that, the group found is too low. A shell is the nuclei of one element that lie about as far from the defect's middle and whose principal values match within about 5% of the largest, by symmetry or by chance. Its values are their mean, and its place, neighbours and axis are those of one of them. Only the defect's own atoms, those with the most spin and the most strongly coupled are given, and none that lies nearly as close to the defect's image in the next cell. The values are for one frozen structure, whose spin can be gathered on fewer atoms than ESR finds. A real centre that hops or tunnels between like distortions shows their average, and one on another of the host's sites may differ.", "approximate_point_group": "Cs", "shells": [{"nucleus": "¹⁹F", "count": 1, "role": "the defect's own", "place_Å": "0.00 0.79 -0.53", "from_the_nearest_atom_with_the_most_spin_Å": 1.9, "neighbours": "4 Si at 1.90 to 2.07 Å", "spin_on_each_atom": {"HSE06": 0.073, "DD-PBE0": 0.072, "r²SCAN": 0.074, "PBEsol": 0.068, "PBEsol on the mesh": 0.07}, "spin_in_its_sphere_in_HSE06": {"s": 0.004, "p": 0.063}, "isotropic_a_MHz": {"HSE06": 350, "DD-PBE0": 317, "r²SCAN": 363, "PBEsol": 260, "PBEsol on the mesh": 283}, "core's_part_of_a_in_HSE06_MHz": -98.9, "axial_b_MHz": {"HSE06": 142, "DD-PBE0": 140, "r²SCAN": 142, "PBEsol": 129, "PBEsol on the mesh": 132}, "principal_values_in_HSE06_MHz": [635, 209, 207], "axis_of_b_in_HSE06": "0.00 0.92 -0.39"}, {"nucleus": "²⁹Si", "count": 1, "role": "the defect's own and the one with the most spin in HSE06", "place_Å": "0.00 -0.79 0.53", "neighbours": "1 F at 1.90 Å and 4 Si at 2.18 to 2.24 Å", "spin_on_each_atom": {"HSE06": 0.233, "DD-PBE0": 0.227, "r²SCAN": 0.223, "PBEsol": 0.212, "PBEsol on the mesh": 0.219}, "spin_in_its_sphere_in_HSE06": {"s": 0.004, "p": 0.101, "d": 0.031}, "isotropic_a_MHz": {"DD-PBE0": -24.5, "r²SCAN": -41.8, "PBEsol": -49.3, "PBEsol on the mesh": -52.5}, "axial_b_MHz": {"HSE06": -34.0, "DD-PBE0": -32.7, "r²SCAN": -31.8, "PBEsol": -29.4, "PBEsol on the mesh": -30.3}, "principal_values_in_HSE06_MHz": [-83.7, 19.4, 17.0], "axis_of_b_in_HSE06": "0.00 0.80 -0.60"}, {"nucleus": "²⁹Si", "count": 1, "place_Å": "-0.01 -2.90 1.26", "from_the_nearest_atom_with_the_most_spin_Å": 2.24, "neighbours": "3 C at 1.84 to 1.86 Å and 1 Si at 2.24 Å", "spin_on_each_atom": {"HSE06": 0.22, "DD-PBE0": 0.211, "r²SCAN": 0.208, "PBEsol": 0.19, "PBEsol on the mesh": 0.193}, "spin_in_its_sphere_in_HSE06": {"s": 0.013, "p": 0.108, "d": 0.015}, "isotropic_a_MHz": {"HSE06": -96.6, "DD-PBE0": -90.3, "r²SCAN": -111, "PBEsol": -83.8, "PBEsol on the mesh": -87.9}, "axial_b_MHz": {"HSE06": -37.7, "DD-PBE0": -36.1, "r²SCAN": -35.3, "PBEsol": -32.4, "PBEsol on the mesh": -32.5}, "principal_values_in_HSE06_MHz": [-172, -59.3, -58.6], "axis_of_b_in_HSE06": "0.00 0.95 -0.32"}, {"nucleus": "²⁹Si", "count": 1, "place_Å": "0.00 -0.94 -1.68", "from_the_nearest_atom_with_the_most_spin_Å": 2.22, "neighbours": "3 C at 1.84 to 1.91 Å, 1 F at 2.07 Å and 1 Si at 2.22 Å", "spin_on_each_atom": {"HSE06": 0.082, "DD-PBE0": 0.077, "r²SCAN": 0.078, "PBEsol": 0.065, "PBEsol on the mesh": 0.074}, "spin_in_its_sphere_in_HSE06": {"s": 0.006, "p": 0.04, "d": 0.006}, "isotropic_a_MHz": {"HSE06": -46.7, "DD-PBE0": -41.2, "r²SCAN": -48.2, "PBEsol": -33.0, "PBEsol on the mesh": -34.5}, "axial_b_MHz": {"HSE06": -14.3, "DD-PBE0": -13.5, "r²SCAN": -13.5, "PBEsol": -11.4, "PBEsol on the mesh": -13.0}, "principal_values_in_HSE06_MHz": [-75.3, -32.4, -32.4], "axis_of_b_in_HSE06": "0.00 -0.08 1.00"}, {"nucleus": "¹³C", "count": 1, "place_Å": "0.00 -2.64 3.11", "from_the_nearest_atom_with_the_most_spin_Å": 3.17, "neighbours": "4 Si at 1.86 to 1.90 Å", "spin_on_each_atom": {"HSE06": 0.06, "DD-PBE0": 0.06, "r²SCAN": 0.06, "PBEsol": 0.058, "PBEsol on the mesh": 0.061}, "spin_in_its_sphere_in_HSE06": {"s": 0.004, "p": 0.032}, "isotropic_a_MHz": {"HSE06": 21.0, "DD-PBE0": 19.1, "r²SCAN": 25.1, "PBEsol": 15.5, "PBEsol on the mesh": 18.2}, "core's_part_of_a_in_HSE06_MHz": -6.4, "axial_b_MHz": {"HSE06": 6.34, "DD-PBE0": 6.26, "r²SCAN": 6.47, "PBEsol": 5.93, "PBEsol on the mesh": 6.1}, "principal_values_in_HSE06_MHz": [33.6, 14.8, 14.5], "axis_of_b_in_HSE06": "0.00 -0.63 0.78"}, {"nucleus": "²⁹Si", "count": 1, "place_Å": "0.00 -4.43 3.72", "from_the_nearest_atom_with_the_most_spin_Å": 4.84, "neighbours": "4 C at 1.88 to 1.89 Å", "spin_on_each_atom": {"HSE06": 0.017, "DD-PBE0": 0.017, "r²SCAN": 0.017, "PBEsol": 0.018, "PBEsol on the mesh": 0.019}, "spin_in_its_sphere_in_HSE06": {"s": 0.002, "p": 0.007, "d": 0.004}, "isotropic_a_MHz": {"PBEsol": -14.9, "PBEsol on the mesh": -19.9}, "axial_b_MHz": {"HSE06": -2.93, "DD-PBE0": -2.92, "r²SCAN": -2.94, "PBEsol": -2.84, "PBEsol on the mesh": -2.91}, "principal_values_in_HSE06_MHz": [-20.4, -11.9, -11.4], "axis_of_b_in_HSE06": "0.00 0.96 -0.27"}, {"nucleus": "¹³C", "count": 2, "place_Å": "-1.57 -3.56 0.53", "from_the_nearest_atom_with_the_most_spin_Å": 3.19, "neighbours": "4 Si at 1.85 to 1.91 Å", "spin_on_each_atom": {"HSE06": 0.039, "DD-PBE0": 0.04, "r²SCAN": 0.041, "PBEsol": 0.042, "PBEsol on the mesh": 0.037}, "spin_in_its_sphere_in_HSE06": {"s": 0.002, "p": 0.022}, "isotropic_a_MHz": {"HSE06": 8.12, "DD-PBE0": 7.23, "r²SCAN": 10.8, "PBEsol": 5.66, "PBEsol on the mesh": 7.1}, "core's_part_of_a_in_HSE06_MHz": -4.64, "axial_b_MHz": {"HSE06": 4.63, "DD-PBE0": 4.7, "r²SCAN": 4.86, "PBEsol": 4.71, "PBEsol on the mesh": 4.05}, "principal_values_in_HSE06_MHz": [17.4, 3.62, 3.35], "axis_of_b_in_HSE06": "0.38 0.92 -0.09"}, {"nucleus": "²⁹Si", "count": 2, "place_Å": "1.80 0.17 1.30", "from_the_nearest_atom_with_the_most_spin_Å": 2.18, "neighbours": "3 C at 1.87 to 1.88 Å and 1 Si at 2.18 Å", "spin_on_each_atom": {"HSE06": 0.018, "DD-PBE0": 0.018, "r²SCAN": 0.017, "PBEsol": 0.019, "PBEsol on the mesh": 0.017}, "spin_in_its_sphere_in_HSE06": {"s": 0.001, "p": 0.007, "d": 0.004}, "isotropic_a_MHz": {"PBEsol": -4.13, "PBEsol on the mesh": -7.56}, "axial_b_MHz": {"HSE06": -2.99, "DD-PBE0": -2.92, "r²SCAN": -2.76, "PBEsol": -2.73, "PBEsol on the mesh": -2.3}, "principal_values_in_HSE06_MHz": [-10.4, -1.74, -1.21], "axis_of_b_in_HSE06": "0.82 0.43 0.38"}], "agreement_between_methods": {"about": "Each is against HSE06. The overlap is 1 − Σ|s − s′|/Σ(|s| + |s′|) over all atoms, and is 1 where their spins are the same. The counts and the mean are over the shells above that have a principal value of 5 MHz or more in HSE06, and the mean is of the changes' sizes, in the principal value whose axis lies nearest to that of HSE06's largest.", "DD-PBE0": {"overlap_of_the_atoms'_spins": 0.98, "shells_with_the_same_sign_of_a": "8 of 8", "same_strongest_shell": true, "mean_change_in_the_largest_principal_value_percent": 6}, "r²SCAN": {"overlap_of_the_atoms'_spins": 0.97, "shells_with_the_same_sign_of_a": "8 of 8", "same_strongest_shell": true, "mean_change_in_the_largest_principal_value_percent": 10}, "PBEsol": {"overlap_of_the_atoms'_spins": 0.93, "shells_with_the_same_sign_of_a": "8 of 8", "same_strongest_shell": true, "mean_change_in_the_largest_principal_value_percent": 16}}, "host_crystal": {"space_group": "P6_3mc", "primitive_cell_Å": ["3.0779 0.0000 0.0000", "-1.5390 2.6655 0.0000", "0.0000 0.0000 10.0772"], "supercell_matrix": [[0, 4, 0], [2, -1, -1], [-5, -2, 0]], "nearest_image_Å": 12.3}, "run_times": ["a rough start in PBEsol or PBEsol+U, an HSE06 relaxation, and the couplings in HSE06 and then in the three other methods, and in PBEsol on a mesh, in VASP (161 atoms): 5,255 s on 16 vCPUs (Intel Xeon)."]}